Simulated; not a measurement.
{"formula": "K3GdSi2O7", "space_group": "P6_3/mcm", "property": "lattice thermal conductivity", "of": {"temperature_K": 600}, "method": {"name": "the phonons' Boltzmann equation with three-phonon, four-phonon and isotope scattering but none by spins, and wave-like tunnelling between branches, on forces from r²SCAN", "program": "The DFT code, phono3py 4.13 and FourPhonon 1.3, with our own scripts for the force constants", "known_error": "In our tests near 300 K, some in PBEsol, crystals that were too anharmonic for this method or had imaginary modes came out at 0.3 to 4 times the measured value."}, "notes": ["The forces are those of the ferromagnetic state that was calculated, at 0 K. Heat that the spins carry is left out, and so is their scattering of phonons. That scattering would lower the lattice's part, above all where the spins are disordered. In our test at 300 K, MnF₂, MnO and MnTe, and NiO and Fe₂O₃ with a U, came out at 0.7 to 1.4 times their measured conductivities, but Cr₂O₃ at 3.4 times.", "An element's sites are numbered in the order in which the structure lists them.", "Wavevectors q are in the reciprocal axes of the conventional cell.", "The remaining notes are on the crystal's structure and ground state.", "The gap in r²SCAN is typically 20 to 30% too narrow, by our tests.", "r²SCAN can choose the wrong magnetic order, or give one to a crystal that really has none."], "caution": "Some of these results are doubtful; see the notes after them.", "values": {"conductivity_W_per_m_K": null}, "structure": {"cell": {"a": 9.94, "c": 14.452}, "sites": [["K", "2b", 0, 0, 0], ["K", "4c", "1/3", "2/3", 0.25], ["K", "12k", 0.3314, 0, 0.0896], ["Gd", "2a", 0, 0, 0.25], ["Gd", "4d", "1/3", "2/3", 0], ["Si", "12k", 0.3411, 0, 0.6433], ["O", "6g", 0.595, 0, 0.25], ["O", "12k", 0.178, 0, 0.6463], ["O", "24l", 0.1543, 0.4761, 0.593]], "relaxed_in": "r²SCAN", "starting_structure": "a measured one from the Crystallography Open Database"}, "ground_state": {"method": "r²SCAN", "program": "dft", "energy_above_hull_meV_per_atom": 0, "magnetic_order": "ferromagnetic", "kind_of_order_is_decided_in_this_method": false}, "notes_on_the_results": {"notes": ["The conductivity isn't settled, since at 600 K the calculated widths of its phonons are on average 20.5% of their frequencies, counting none as over 100%, and we trust this perturbation theory only up to 8%. Without four-phonon scattering, whose calculated rates are unsure once they are so high, the mean width would be 9.4%. The fitted force constants give no imaginary phonon.", "The solution itself came to 0.77 W/(m K), as a mean over directions. That and the figures below may be far off, and count as no values. In our tests, crystals that were too anharmonic mostly came out at 0.4 to 0.9 times their measured conductivities, but CuI at 4 times. The force constants were fitted to the forces in 20 randomly displaced supercells, with Born charges found by perturbation theory with PBEsol, on the crystal as relaxed in that.", "By direction, the solution came to 0.74 W/(m K) in the plane of a and b, and 0.84 along c.", "The heat capacity is 2.37 MJ/(m³ K). In displacements as large as classical thermal motion's, the cubic forces are 21% of the harmonic ones. The strongest bonds set that figure, which says little of a loosely held atom. Over all the modes, most of which carry little heat, the phonons' widths are on average 20.5% of their frequencies, and would be 9.4% without four-phonon scattering. Four-phonon collisions make 39% of the scattering of those that carry the heat.", "Half of the heat is carried by phonons below 76 cm⁻¹, and nine tenths below 500, in a spectrum that reaches 1055 and whose widest gap runs from 685 to 864. Half is carried by free paths of over 0.61 nm, in modes that hold 1.1% of the heat capacity. Half is carried by phonons that are faster than 2.2 km/s, and half by those that live longer than 0.42 ps. These medians follow whichever modes still carry the heat, so more scattering can raise them.", "By frequency, in steps of 100 cm⁻¹ from zero, the shares of the heat are 56, 13, 8, 5, 8 and 7%, with 3% above 600. By branch, counted from the lowest at each wavevector, the first 6 carry 9, 22, 2, 0, 11 and 1%, and the other 228 together 55%.", "These are the 8 modes with the largest shares of the heat on this mesh of 75 wavevectors, each with its number of equivalent wavevectors, its frequency, speed and lifetime, and their joint share: branch 2 at q = (1/5, 0, 0), ×6, 27 cm⁻¹, 3.4 km/s, 2.9 ps, 13.0%; branch 5 at q = (1/5, 0, 0), ×6, 50 cm⁻¹, 5.7 km/s, 0.68 ps, 8.5%; branch 1 at q = (0, 0, 1/3), ×2, 26 cm⁻¹, 3.1 km/s, 3.5 ps, 5.2%; branch 2 at q = (0, 0, 1/3), ×2, 26 cm⁻¹, 3.1 km/s, 3.5 ps, 5.2%; branch 2 at q = (1/5, 0, 1/3), ×12, 38 cm⁻¹, 3.1 km/s, 0.52 ps, 3.7%; branch 173 at q = (1/5, 0, 1/3), ×12, 507 cm⁻¹, 2.9 km/s, 0.67 ps, 2.4%; branch 1 at q = (1/5, 0, 1/3), ×12, 37 cm⁻¹, 2.6 km/s, 0.42 ps, 2.0%; branch 173 at q = (1/5, 1/5, 1/3), ×12, 502 cm⁻¹, 2.3 km/s, 0.73 ps, 1.7%. The modes nearest Γ also stand for the longer waves that the mesh misses, so their shares, and those of the lowest frequencies, depend on the mesh. The four-phonon rates are sampled at random, so the lifetime and share of a mode that is scattered mostly that way can be far off.", "It would be 21% higher without four-phonon scattering, 1% higher with one isotope of each element, and the same by relaxation times. Tunnelling between modes gives 84% of it, or 0.65 W/(m K), which is left out of the shares of the heat above. Our own correction for the longest sound waves, which phono3py's mesh samples poorly, gives 3% of the conductivity. In grains of 100 nm, whose walls scatter every phonon, it is 0.77 W/(m K), or 100% as much. That includes 0.65 W/(m K) of tunnelling, which was calculated again with the walls' scattering added to the modes' widths. Of the heat in those grains, tunnelling aside, half is carried below 85 cm⁻¹ and nine tenths below 502, and the lowest three branches carry 31%. With tunnelling, the conductivity within such a grain is 0.74 W/(m K) along a, 0.74 along b and 0.83 along c. Tunnelling isn't calculated again for the mean values without four-phonon scattering and with one isotope of each element, but is held at 0.65 W/(m K).", "By the fitted force constants, the lowest optical mode at Γ is 40 cm⁻¹, with 63% of its kinetic energy on O (32% on O3 and 28% on O1) and 32% on Gd (32% on Gd2); and the lowest mode of the waves that double the cell, at A, is 36 cm⁻¹, moving the atoms mostly perpendicular to c, with 31% of its kinetic energy on O (21% on O3), 29% on K (18% on K3), 29% on Gd (18% on Gd2 and 11% on Gd1) and 11% on Si. Under 40 cm⁻¹ the fit can be off by tens of cm⁻¹, and can hide a weak instability. A mode can be low because its atoms are heavy, so these shares needn't show which atom is held most loosely.", "At 600 K its phonons are strongly damped. Heat then also shifts their frequencies, which is left out, and can change the value by a third or more. The widths and the four-phonon share may be too high, and the conductivity too low, since the crystal has stiff bonds, with phonons up to 1055 cm⁻¹, and where such bonds swing, as in a molecular ion, this method can overstate four-phonon scattering.", "A separate calculation of its harmonic spectrum, by frozen waves, found no imaginary mode at its own wavevectors.", "The remaining notes are on the crystal's structure and ground state.", "The magnetic order is undecided, since the lowest states are too close to rank with confidence."]}, "run_times": {"this_property": ["Drawing of randomly displaced supercells: 8 s on 4 vCPUs (AMD EPYC).", "r²SCAN single point, 20 runs (spin-polarised): from 61 s (234 atoms, 1 k-point) to 5.9 min (390 atoms, 2 k-points) on 16 vCPUs (AMD EPYC), summing to 56 min.", "PBEsol single point, 2 runs (78 atoms, spin-polarised): 32 s (18 k-points) and 35 s (48 k-points) on 16 vCPUs (AMD EPYC).", "PBEsol relaxation (78 atoms, 18 k-points, spin-polarised, 5 steps): 40 s on 16 vCPUs (AMD EPYC).", "PBEsol single point with band energies, 2 runs (78 atoms, 48 k-points, spin-polarised): 41 s (bands at 3 k-points) and 74 s (bands at 34 k-points) on 16 vCPUs (AMD EPYC).", "PBEsol DFPT permittivity and Born charges with their ground state (78 atoms, 18 k-points, further k-points of its own for the field's response, spin-polarised): 3.0 min on 16 vCPUs (AMD EPYC).", "phono3py and FourPhonon, phonon Boltzmann transport with three-phonon scattering and randomly sampled four-phonon processes, after a fit of force constants to given forces (78 atoms, 75 three-phonon q-points): 12 min on 16 vCPUs (AMD EPYC).", "Together these used 20 vCPU-hours."]}}